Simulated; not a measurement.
{"formula": "MoTe2", "space_group": "R3m", "property": "dielectric response", "method": {"name": "r²SCAN perturbation theory for the field, and r²SCAN+rVV10 finite displacements for the vibrations, at 0 K", "program": "dft"}, "notes": ["In our tests on crystals that have gaps under 1.5 eV and no Pb or Bi, the electronic permittivity was up to 40% off.", "The indices and the reflectance, at normal incidence, hold well below the gap and above the vibrations, and the polarisability is by Clausius and Mossotti's relation. A single permittivity is a mean over directions, and the single index and the reflectance follow from the mean electronic permittivity. The principal indices are listed lowest first, and the birefringence is their spread.", "Tensors have x along a and y in the plane of a and b, and a Born tensor is that of the atom at its site's listed position, with a row for each direction of the field. An element's sites are numbered in the structure's order.", "The listed frequencies are harmonic, at Γ and transverse, with each degenerate set given once. Stability away from Γ wasn't calculated.", "The static permittivity is for a cell that keeps its shape, so it leaves out any part from a piezoelectric strain.", "The values leave out spin–orbit coupling.", "The remaining notes are on the crystal's structure and ground state.", "Without spin–orbit coupling, a narrow gap in r²SCAN+rVV10 of a compound of Sb, Te, Hg or Tl can be too wide as well as too narrow."], "caution": "Some of these results are doubtful; see the notes after them.", "structure": {"cell": {"a": 3.546, "c": 21.336}, "sites": [["Mo", "3a", 0, 0, 0], ["Te", "3a", 0, 0, 0.2494], ["Te", "3a", 0, 0, 0.4174]], "relaxed_in": "r²SCAN+rVV10", "starting_structure": "a calculated one from the Alexandria database"}, "values": {"static_permittivity": 16.6, "electronic_permittivity": 15.5, "ionic_permittivity": 1.1, "refractive_index": 3.94, "principal_refractive_indices": [2.933, 4.352, 4.352], "birefringence": 1.419, "reflectance_below_the_gap": 0.354, "electronic_polarisability_Å3_per_formula_unit": 15.3, "static_permittivity_tensor": [[20.5, 0, 0], [0, 20.5, 0], [0, 0, 8.81]], "electronic_permittivity_tensor": [[18.9, 0, 0], [0, 18.9, 0], [0, 0, 8.6]], "born_charges_e": [{"site": "Mo", "mean": -2.53, "tensor": [[-3.1, 0, 0], [0, -3.1, 0], [0, 0, -1.39]]}, {"site": "Te1", "mean": 1.3, "tensor": [[1.57, 0, 0], [0, 1.57, 0], [0, 0, 0.75]]}, {"site": "Te2", "mean": 1.23, "tensor": [[1.53, 0, 0], [0, 1.53, 0], [0, 0, 0.64]]}], "infrared_active_frequencies_cm-1": [120, 178, 238, 289], "permittivity_that_each_adds": [0.0, 0.0, 1.03, 0.07], "other_optical_frequencies_cm-1": [], "highest_polar_longitudinal_frequency_cm-1": 293}, "measured": ["Measured on MoTe2 (2H, P63/mmc): electronic permittivity 8.4 (along c, from reflectance at 1.6 um, at liquid-nitrogen temperature).", "Measured on MoTe2 (2H, P63/mmc): electronic permittivity 8.4 (along c, 77 K, derived from reflectance at 1.6 um, liquid-nitrogen temperature).", "Measured on MoTe2 (P63/mmc): highest zone-centre phonon 290 cm⁻¹ (micro-Raman).", "Measured on MoTe2 (2H, P63/mmc): refractive index 4.84 (at 1550 nm, in the basal plane, spectroscopic ellipsometry).", "Measured on MoTe2 (P63/mmc): size of the birefringence 1.54 (roughly, negative, for light of 1,550 nm, by spectroscopic ellipsometry, on exfoliated multilayer flakes).", "Measured on MoTe2 (2H, P63/mmc): static permittivity 22.3 (in the basal plane, infrared reflectivity)."], "ground_state": {"method": "r²SCAN+rVV10", "program": "dft", "energy_above_hull_meV_per_atom": 0, "magnetic_order": "none"}, "notes_on_the_results": {"notes": ["The least direct gap is only 1.15 eV in r²SCAN, whose gaps are usually too narrow, so the electronic permittivity and the figures that follow from it may be too large. In our tests r²SCAN's ε∞ was 7% above measurement in GaAs, but 29% in Cu₂O, whose band edge has d states.", "Of the 1.10 that the ions add to the mean permittivity, 1.03 comes from the vibration at 238 cm⁻¹ (kinetic energy 73% Mo and 27% Te). The polar vibrations' mean frequency, weighted by what each adds and taken over inverse squares, is 241 cm⁻¹.", "The lowest optical vibration's kinetic energy is 100% Te, and the highest one's 73% Mo and 27% Te."], "on_the_method": {"known_error": "In our tests against measurements, in r²SCAN, electronic permittivities over 5, in transition metals' compounds, were typically 16% too high (12 crystals), and static ones under 20 in those compounds were 13% off (10, mostly measured at room temperature)."}}, "run_times": {"this_property": ["r²SCAN+rVV10 finite-difference Γ-point phonons with their ground state (3 atoms, 338 k-points): 15 s on 16 vCPUs (AMD EPYC).", "r²SCAN DFPT permittivity and Born charges with their ground state (3 atoms, 338 k-points, further k-points of its own for the field's response): 20 s on 4 vCPUs (AMD EPYC).", "Together these used 5.3 vCPU-minutes."]}}